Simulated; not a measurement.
{"formula": "SrCaSn", "space_group": "Pnma", "property": "point defect", "of": {"defect": "Li on Sr's site"}, "method": {"name": "HSE06 supercell at one k-point, with the atoms held where r²SCAN left them after a search in PBEsol, and corrected for its size", "program": "VASP 6.6.1, with our DFT code for the band gap and the permittivities, and pydefect 0.10.1 for the correction"}, "notes": ["Charges from +1 to −1 were calculated, in a supercell of 48 atoms whose images lie 12.8 Å apart. There, at one mean-value k-point, away from Γ, VASP relaxed eight defect structures with PBEsol, and then, with r²SCAN, the best at each charge that the defect held. A relaxation stops, often at its first step in the second functional, once it is predicted to gain under 4 meV more in the first or 8 meV in the second, and that gain is counted. One that runs out of steps may have up to 50 meV left. The size correction (after Kumagai and Oba) uses a static permittivity of 22 to 23 by axis.", "Only the nearest neighbours are listed, so longer bonds may be left out.", "A shallow level's depth isn't the hybrid's own, since the model takes its mass and permittivity from the study in r²SCAN."], "caution": "Some of these results are doubtful; see the notes after them.", "values": {"host_band_gap_eV": 0.67, "stable_charges": [0, -1], "transition_levels": [{"charges": "0/-1", "above_valence_band_eV": 0.01, "below_conduction_band_eV": 0.66, "kind": "shallow acceptor"}]}, "structure": {"cell": {"a": 8.455, "b": 5.17, "c": 9.609}, "sites": [["Sr", "4c", 0.0211, 0.25, 0.1821], ["Ca", "4c", 0.1488, 0.25, 0.5714], ["Sn", "4c", 0.2652, 0.25, 0.8916]], "relaxed_in": "r²SCAN", "starting_structure": "a measured one from the Crystallography Open Database"}, "ground_state": {"method": "r²SCAN", "program": "our DFT code", "energy_above_hull_meV_per_atom": 0, "magnetic_order": "none"}, "notes_on_the_results": {"notes": ["VASP then ran HSE06 on two of the defect's structures and on the perfect cell, with the atoms held. Those are the states that were stable in r²SCAN or might become so, and the hybrid hasn't tested any other charge. The valence-band top is the perfect cell's highest level, moved by r²SCAN's step from its k-point to the true top, and the gap of 0.7 eV is HSE06's by our DFT code. These values leave out spin–orbit coupling, which narrows the ground state's gap by 0.04 eV.", "As the Fermi level rises through the gap, the defect's charge goes from 0 to −1. (0/−1) is shallow: no deeper state of its hole was found, and a hydrogen-like model with a calculated band mass of 0.45 free-electron masses binds it by roughly 0.012 eV. No positive state was found to be stable in the gap.", "Counting from the valence-band top, the study from r²SCAN's energies, in the same gap, has (0/−1) shallow, about 0.012 eV from the valence-band top by a hydrogen-like model.", "At a charge of −1, it has 3 Sn at 3.12 to 3.65 Å and 5 Ca at 3.69 to 3.92 Å, where Sr had 5 Sn at 3.47 to 3.74 Å and 6 Ca at 3.79 to 3.98 Å (of which 1 Ca is now 4.19 Å away and 2 Sn are now 4.04 to 4.11 Å away), and lies 0.4 Å off the site.", "In HSE06 some of the charge is in a band at a charge of 0, so that state is left out.", "These further numbers aren't settled. A state at a charge of 0 isn't counted, since some of the charge is in a band. If it is counted, then by HSE06's own states, at 0 and −1, (0/−1) lies 0.11 eV above the valence-band top. The energy of so spread a hole depends on the cell. At its one k-point, the perfect crystal's highest filled level lies 0.08 eV below the valence-band top, and the hole gains up to 0.08 eV by exchange with itself.", "The remaining notes are on the crystal's structure and ground state.", "At its size, the gap in r²SCAN is typically 20 to 40% too narrow, by our tests, and can be under half the real one."], "on_the_method": {"known_error": "Only two deep acceptors' levels were checked, which were 0.06 and 0.13 eV deeper than measured."}}, "run_times": {"this_property": ["Our DFT code, r²SCAN single point, 2 runs (12 atoms): 11 s (24 k-points) and 19 s (90 k-points) on 4 vCPUs (AMD EPYC).", "Our DFT code, HSE06 single point with band energies (12 atoms, 54 k-points, bands at 4 k-points): 2.5 min on 32 vCPUs (AMD EPYC).", "Our DFT code, r²SCAN single point with band energies (12 atoms, 54 k-points, bands at 4 k-points): 13 s on 4 vCPUs (AMD EPYC).", "Our DFT code, r²SCAN DFPT Γ-point phonons, permittivity and Born charges with their ground state (12 atoms, 90 k-points, further k-points of its own for the field's response): 2.3 min on 16 vCPUs (AMD EPYC).", "pydefect, finite-size charge corrections, 8 runs: 2 to 4 s each on 4 vCPUs (AMD EPYC), summing to 19 s.", "Its runs, timed or not, include those on the perfect crystal, and the semilocal search for the defect's structures."]}}